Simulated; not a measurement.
{"formula": "SiC", "space_group": "P6_3mc", "property": "a dopant's or impurity's charge states, levels and formation energy", "of": {"defect": "interstitial Ti"}, "series": ["Guests between the atoms in SiC (P6_3mc)", "Ti between the atoms in different crystals"], "results": {"r²SCAN": {"method": {"name": "r²SCAN supercell at one k-point, searched from several starting structures in PBEsol, corrected for its size, and set against HSE06's band edges, with the energies of the states that are stable or nearly so from a larger supercell of 184 atoms", "program": "VASP 6.6.1 for the supercells and the alignment of the band edges, and our DFT code for the host's permittivities, gap in HSE06 and competing phases, with our own scripts for the search, the relaxations and the size correction", "known_error": "As it's run here, against 10 measured levels of interstitials (all in Si or Ge), this method was 0.08 eV off on average, or 7% of the gap (18% at worst), where guessing mid-gap is 27% off. Any that it didn't find in the gap (2) count as at its edge. That passed our mark. The tests of the method as it's run here weren't blind: the calculation, and our rules for which values count, were refined after results on those cases had been seen, though nothing was fitted to them. Formation energies were checked only for 8 interstitial 3d metals in Si, and were 0.43 eV (16%) from measured ones on average, and mostly too low.", "formation_energies": "They are VASP's, all lowered by 0.15 eV, which is our DFT code's difference from it on single points at a charge of +2, each with its own elements. That is because VASP's PAW files here are lighter."}, "values": {"host_band_gap_in_HSE06_eV": 3.14, "stable_charges": [4, 3, 2, 1, 0], "transition_levels": [{"charges": "+4/+3", "above_valence_band_eV": 0.45, "below_conduction_band_eV": 2.69}, {"charges": "+3/+2", "above_valence_band_eV": 0.85, "below_conduction_band_eV": 2.29}, {"charges": "+2/+1", "above_valence_band_eV": 1.96, "below_conduction_band_eV": 1.18}, {"charges": "+1/0", "above_valence_band_eV": 2.82, "below_conduction_band_eV": 0.32}], "formation_energy_with_fermi_level_at_valence_band_top_eV": {"+4": 2.79, "+3": 3.25, "+2": 4.09, "+1": 6.05, "0": 8.87, "-1": 12.02, "-2": 15.74}, "formation_energy_with_fermi_level_in_mid_gap_eV": 7.23, "growth_for_these_energies": {"favours_the_defect": "most", "chemical_potentials_from_elements_at_0_K_eV": {"Ti": -1.51}, "in_equilibrium_with": ["solid TiSi from the Materials Project", "solid Ti₃SiC₂ from the Materials Project"]}, "unpaired_electrons": {"+4": 0, "+3": 1, "+2": 2, "+1": 3, "0": 2}}, "bader_charges": {"method": "Bader's partition of r²SCAN's density in our DFT code, on VASP's structures and spins, in units of e. They are usually much smaller than formal charges.", "by_the_cell's_charge": {"+4": {"guest": 1.62, "nearest_neighbours": [{"element": "Si", "count": 3, "mean_charge": 2.78, "in_the_perfect_crystal": 2.89}, {"element": "C", "count": 3, "mean_charge": -2.53, "in_the_perfect_crystal": -2.89}]}, "+3": {"guest": 1.44, "nearest_neighbours": [{"element": "Si", "count": 3, "mean_charge": 2.75, "in_the_perfect_crystal": 2.89}, {"element": "C", "count": 6, "mean_charge": -2.71, "in_the_perfect_crystal": -2.89}]}, "+2": {"guest": 1.21, "nearest_neighbours": [{"element": "Si", "count": 6, "mean_charge": 2.78, "in_the_perfect_crystal": 2.89}, {"element": "C", "count": 6, "mean_charge": -2.76, "in_the_perfect_crystal": -2.89}]}, "+1": {"guest": 1.02, "nearest_neighbours": [{"element": "Si", "count": 6, "mean_charge": 2.76, "in_the_perfect_crystal": 2.89}, {"element": "C", "count": 6, "mean_charge": -2.81, "in_the_perfect_crystal": -2.89}]}, "0": {"guest": 0.89, "nearest_neighbours": [{"element": "Si", "count": 6, "mean_charge": 2.72, "in_the_perfect_crystal": 2.89}, {"element": "C", "count": 6, "mean_charge": -2.83, "in_the_perfect_crystal": -2.89}]}}}, "second_code": {"method": "Our DFT code repeated the stable states in r²SCAN as single points on VASP's structures and spins, with its own PAW files and its own energies of the elements. It then searched each for a lower electronic state, with the spin free and the atoms held. The structures, the band edges, any change in a larger supercell and any hydrogen-like estimate are taken from the first calculation, so those aren't checked.", "levels_above_valence_band": {"(+4/+3)": {"VASP_eV": 0.45, "dft_eV": 0.46, "difference_as_percent_of_the_gap": 0.4}, "(+3/+2)": {"VASP_eV": 0.85, "dft_eV": 0.85, "difference_as_percent_of_the_gap": 0.1}, "(+2/+1)": {"VASP_eV": 1.96, "dft_eV": 1.96, "difference_as_percent_of_the_gap": 0.1}, "(+1/0)": {"VASP_eV": 2.82, "dft_eV": 2.82, "difference_as_percent_of_the_gap": 0.2}}, "formation_energy_from_the_elements_in_mid_gap": {"VASP_eV": 5.87, "dft_eV": 5.72, "difference_as_percent": -2.6}, "search_by_charge": {"+4": "It found no state more than 0.05 eV lower.", "+3": "It found no state more than 0.05 eV lower.", "+2": "It found no state more than 0.05 eV lower.", "+1": "It found no state more than 0.05 eV lower.", "0": "It found no state more than 0.05 eV lower."}}, "g0w0": {"method": "Our DFT code ran G₀W₀ from r²SCAN, without spin–orbit coupling, on the host's own cell, with a k-mesh of 6×6×2, and on the defect's closed shells, with the supercell's 96 sites and one k-point. A closed shell's quasiparticle gives the level with the atoms held, and our own code corrects that for the cell's size, taking its charge as a point. VASP's energy of the relaxation that follows is added where an electron leaves, and subtracted where one arrives. A level that takes several electrons at once is the mean of its steps. These levels weren't converged in the cell's size or checked against measurements, and a d or f level can depend strongly on the functional from which G₀W₀ starts.", "host's_gap_eV": 3.47, "levels": {"(+4/+3)": {"r²SCAN's_level_as_percent_of_HSE06's_gap": 14, "G₀W₀'s_level_above_its_valence_band_eV": 0.52, "as_percent_of_its_gap": 15, "steps": [{"from_charge": 4, "to_charge": 3, "G₀W₀'s_level_with_the_atoms_held_eV": 0.78, "r²SCAN's_relaxation_energy_eV": 0.36, "change_in_a_larger_supercell_eV": 0.1}]}}}}, "HSE06": {"method": {"name": "HSE06 supercell at one k-point, with the atoms relaxed from where r²SCAN left them after a search in PBEsol, and corrected for its size, with r²SCAN's changes of energy in a larger supercell of 184 atoms", "program": "Our DFT code, after the semilocal runs in VASP 6.6.1, with our own scripts for the search, the relaxations and the size correction", "known_error": "As it's run here, against 9 measured levels of interstitials (all in Si or Ge), this method was 0.13 eV off on average, or 12% of the gap (28% at worst), where guessing mid-gap is 26% off. Any that it didn't find in the gap (2) count as at its edge. That missed our pass mark, since it lacked over a fifth of the levels. It gave no value for 1 more. The tests of the method as it's run here weren't blind: the calculation, and our rules for which values count, were refined after results on those cases had been seen, though nothing was fitted to them."}, "values": {"host_band_gap_eV": 3.14, "stable_charges": [4, 3, 2, 1, 0], "transition_levels": [{"charges": "+4/+3", "above_valence_band_eV": 0.22, "below_conduction_band_eV": 2.92}, {"charges": "+3/+2", "above_valence_band_eV": 0.73, "below_conduction_band_eV": 2.41}, {"charges": "+2/+1", "above_valence_band_eV": 1.89, "below_conduction_band_eV": 1.25}, {"charges": "+1/0", "above_valence_band_eV": 2.82, "below_conduction_band_eV": 0.32}], "capture_of_a_carrier": {"charge_before": 1, "captures": "hole", "zero_phonon_line_eV": 1.89, "relaxation_energy_eV": 0.33, "mean_phonon_energy_meV": 92, "huang_rhys_factor": 3.6, "classical_barrier_to_nonradiative_capture_eV": 1.85, "emission_peak_if_radiative_eV": 1.56, "emission_width_at_300_K_eV": 0.42}}}, "DD-RSH-CAM": {"method": {"name": "DD-RSH-CAM supercell at one k-point, with the atoms relaxed from where r²SCAN left them after a search in PBEsol, and corrected for its size, with r²SCAN's changes of energy in a larger supercell of 184 atoms", "program": "Our DFT code, after the semilocal runs in VASP 6.6.1, with our own scripts for the search, the relaxations and the size correction", "known_error": "As it's run here, against 9 measured levels of interstitials (all in Si or Ge), this method was 0.23 eV off on average, or 20% of the gap (54% at worst), and mostly too high, where guessing mid-gap is 26% off. Any that it didn't find in the gap (2) count as at its edge. That missed our pass mark, since it lacked over a fifth of the levels. It gave no value for 1 more. The tests of the method as it's run here weren't blind: the calculation, and our rules for which values count, were refined after results on those cases had been seen, though nothing was fitted to them."}, "values": {"host_band_gap_eV": 3.34, "stable_charges": [4, 3, 2, 1, 0, -1], "transition_levels": [{"charges": "+4/+3", "above_valence_band_eV": 0.32, "below_conduction_band_eV": 3.02}, {"charges": "+3/+2", "above_valence_band_eV": 0.85, "below_conduction_band_eV": 2.49}, {"charges": "+2/+1", "above_valence_band_eV": 2.08, "below_conduction_band_eV": 1.26}, {"charges": "+1/0", "above_valence_band_eV": 2.98, "below_conduction_band_eV": 0.35}, {"charges": "0/-1", "above_valence_band_eV": 3.32, "below_conduction_band_eV": 0.02}], "capture_of_a_carrier": {"charge_before": 1, "captures": "hole", "zero_phonon_line_eV": 2.08, "relaxation_energy_eV": 0.32, "mean_phonon_energy_meV": 92, "huang_rhys_factor": 3.5, "classical_barrier_to_nonradiative_capture_eV": 2.37, "emission_peak_if_radiative_eV": 1.75, "emission_width_at_300_K_eV": 0.42}}}}, "formation_energy_from_the_elements_in_mid_gap": {"about": "The guest comes from its element at 0 K, and any atom that it replaces returns to its own, so no compound limits their chemical potentials. The Fermi level is in the middle of HSE06's gap, and each method has its own lowest charge there. The elements have r²SCAN's structures and magnetic orders in each method, but for weak moments and moves worth under 0.05 eV, and any change that r²SCAN found in a larger supercell is added in each. Unless it's noted otherwise, the r²SCAN and rev-vdW-DF2 values are VASP's, shifted by our DFT code's difference from it on single points in r²SCAN. The HSE06 value comes from the same code and supercells as its levels, with no dispersion forces. The rev-vdW-DF2 value comes from single points in VASP on r²SCAN's structures and spins, at each charge within 0.5 eV of the lowest in r²SCAN. HSE06's and rev-vdW-DF2's formation energies haven't been checked against measurements. HSE06's value rests on elemental Ti, and a hybrid is poorly suited to a metal with partly filled d bands.", "r²SCAN": {"program": "VASP, shifted towards our DFT code", "charge": 2, "energy_eV": 5.72}, "HSE06": {"program": "our DFT code", "charge": 2, "energy_eV": 5.53, "by_charge_with_fermi_level_at_valence_band_top_eV": {"+4": 1.44, "+3": 1.66, "+2": 2.39, "+1": 4.28, "0": 7.1}}, "rev-vdW-DF2": {"program": "VASP, shifted towards our DFT code", "charge": 2, "energy_eV": 5.88}, "agreement": {"on_the_sign": "they agree", "spread_eV": 0.35, "spread_as_percent_of_the_mean_size": 6}}, "explaining_quantities": {"about": "These are for the first supercell, and the charges that came out stable, except those whose energy is only an estimate. Each functional relaxes from the last one's structure, and stops once it's predicted to gain under 8 meV more (16 in r²SCAN, after its first step), so distances may be a few hundredths of an Å off its own minimum, or still the last one's. One k-point can split bonds that should be equal, by as much as 6% for a soft centre in a narrow gap, and so a splitting of that size doesn't show a real distortion. A guest's move off its site may be false too. Orbitals are Kohn–Sham ones at the supercell's one k-point, which misses the band edges, and count from that functional's own valence-band top with no correction for the cell's charge, so they aren't transition levels. The nearest atoms needn't all be bonded.", "host_band_edges_on_r²SCAN's_structure_with_the_mean_potentials_aligned": {"r²SCAN": {"valence_band_top_eV": 0.0, "conduction_band_bottom_eV": 2.61}, "HSE06": {"valence_band_top_eV": -0.48, "conduction_band_bottom_eV": 2.66}}, "host_static_permittivity_in_r²SCAN_principal_values": [9.8, 9.8, 10.4], "r²SCAN": {"moments_and_shares": "within VASP's atomic spheres", "by_charge": {"+4": {"nearest_atoms_Å": {"C": [1.98, 1.98, 1.98, 2.43, 2.43, 2.43], "Si": [2.33, 2.33, 2.33]}, "largest_move_of_a_host_atom_Å": 0.27, "the_cell's_moment_μB": 0, "highest_filled_orbital": {"eV": -0.38, "percent_on_the_guest": 1}, "lowest_empty_orbital": {"eV": 1.18, "percent_on_the_guest": 71}}, "+3": {"nearest_atoms_Å": {"C": [1.99, 2.07, 2.07, 2.36, 2.36, 2.42], "Si": [2.22, 2.29, 2.29]}, "largest_move_of_a_host_atom_Å": 0.27, "the_cell's_moment_μB": 1, "moment_on_the_guest_μB": 0.62, "highest_filled_orbital": {"eV": 0.79, "percent_on_the_guest": 70}, "lowest_empty_orbital": {"eV": 1.32, "percent_on_the_guest": 71}}, "+2": {"nearest_atoms_Å": {"C": [2.09, 2.11, 2.11, 2.35, 2.35, 2.36], "Si": [2.21, 2.22, 2.22, 2.52, 2.52, 2.53]}, "largest_move_of_a_host_atom_Å": 0.23, "the_cell's_moment_μB": 2, "moment_on_the_guest_μB": 1.17, "highest_filled_orbital": {"eV": 1.03, "percent_on_the_guest": 68}, "lowest_empty_orbital": {"eV": 2.04, "percent_on_the_guest": 75}}, "+1": {"nearest_atoms_Å": {"C": [2.12, 2.13, 2.13, 2.36, 2.36, 2.36], "Si": [2.22, 2.22, 2.22, 2.46, 2.46, 2.47]}, "largest_move_of_a_host_atom_Å": 0.22, "the_cell's_moment_μB": 3, "moment_on_the_guest_μB": 1.57, "highest_filled_orbital": {"eV": 1.77, "percent_on_the_guest": 72}, "lowest_empty_orbital": {"eV": 2.47, "percent_on_the_guest": 51}}, "0": {"nearest_atoms_Å": {"C": [2.14, 2.14, 2.14, 2.35, 2.38, 2.38], "Si": [2.2, 2.21, 2.21, 2.4, 2.45, 2.45]}, "largest_move_of_a_host_atom_Å": 0.22, "the_cell's_moment_μB": 2, "moment_on_the_guest_μB": 1.04, "highest_filled_orbital": {"eV": 2.22, "percent_on_the_guest": 58}, "lowest_empty_orbital": {"eV": 2.79, "percent_on_the_guest": 61}}}}, "HSE06": {"moments_and_shares": "Hirshfeld's and Voronoi's, in our DFT code", "by_charge": {"+4": {"nearest_atoms_Å": {"C": [1.96, 1.96, 1.96, 2.42, 2.42, 2.43], "Si": [2.33, 2.33, 2.33]}, "largest_move_of_a_host_atom_Å": 0.27, "the_cell's_moment_μB": 0, "highest_filled_orbital": {"eV": -0.39, "percent_on_the_guest": 0}, "lowest_empty_orbital": {"eV": 1.96, "percent_on_the_guest": 41}}, "+3": {"nearest_atoms_Å": {"C": [1.97, 2.06, 2.06, 2.35, 2.35, 2.41], "Si": [2.23, 2.3, 2.3]}, "largest_move_of_a_host_atom_Å": 0.28, "the_cell's_moment_μB": 1, "moment_on_the_guest_μB": 0.58, "highest_filled_orbital": {"eV": 0.56, "percent_on_the_guest": 44}, "lowest_empty_orbital": {"eV": 2.19, "percent_on_the_guest": 42}}, "+2": {"nearest_atoms_Å": {"C": [2.09, 2.1, 2.1, 2.33, 2.33, 2.34], "Si": [2.22, 2.22, 2.22, 2.52, 2.52, 2.53]}, "largest_move_of_a_host_atom_Å": 0.24, "the_cell's_moment_μB": 2, "moment_on_the_guest_μB": 1.07, "highest_filled_orbital": {"eV": 0.97, "percent_on_the_guest": 43}, "lowest_empty_orbital": {"eV": 2.86, "percent_on_the_guest": 36}}, "+1": {"nearest_atoms_Å": {"C": [2.12, 2.12, 2.12, 2.34, 2.34, 2.34], "Si": [2.22, 2.22, 2.22, 2.47, 2.47, 2.47]}, "largest_move_of_a_host_atom_Å": 0.23, "the_cell's_moment_μB": 3, "moment_on_the_guest_μB": 1.43, "highest_filled_orbital": {"eV": 1.86, "percent_on_the_guest": 43}, "lowest_empty_orbital": {"eV": 3.15, "percent_on_the_guest": 13}}, "0": {"nearest_atoms_Å": {"C": [2.13, 2.14, 2.14, 2.33, 2.36, 2.36], "Si": [2.2, 2.22, 2.22, 2.4, 2.46, 2.46]}, "largest_move_of_a_host_atom_Å": 0.23, "the_cell's_moment_μB": 2, "moment_on_the_guest_μB": 0.96, "highest_filled_orbital": {"eV": 2.45, "percent_on_the_guest": 27}, "lowest_empty_orbital": {"eV": 3.48, "percent_on_the_guest": 6}}}}, "DD-RSH-CAM": {"moments_and_shares": "Hirshfeld's and Voronoi's, in our DFT code", "by_charge": {"+4": {"nearest_atoms_Å": {"C": [1.96, 1.96, 1.96, 2.42, 2.42, 2.43], "Si": [2.33, 2.33, 2.34]}, "largest_move_of_a_host_atom_Å": 0.28, "the_cell's_moment_μB": 0, "highest_filled_orbital": {"eV": -0.4, "percent_on_the_guest": 0}, "lowest_empty_orbital": {"eV": 2.31, "percent_on_the_guest": 38}}, "+3": {"nearest_atoms_Å": {"C": [1.97, 2.06, 2.06, 2.35, 2.35, 2.41], "Si": [2.24, 2.3, 2.3]}, "largest_move_of_a_host_atom_Å": 0.28, "the_cell's_moment_μB": 1, "moment_on_the_guest_μB": 0.61, "highest_filled_orbital": {"eV": 0.36, "percent_on_the_guest": 42}, "lowest_empty_orbital": {"eV": 2.56, "percent_on_the_guest": 39}}, "+2": {"nearest_atoms_Å": {"C": [2.09, 2.1, 2.1, 2.33, 2.33, 2.33], "Si": [2.22, 2.22, 2.22, 2.52, 2.52, 2.53]}, "largest_move_of_a_host_atom_Å": 0.24, "the_cell's_moment_μB": 2, "moment_on_the_guest_μB": 1.09, "highest_filled_orbital": {"eV": 0.83, "percent_on_the_guest": 42}, "lowest_empty_orbital": {"eV": 3.21, "percent_on_the_guest": 29}}, "+1": {"nearest_atoms_Å": {"C": [2.12, 2.12, 2.12, 2.34, 2.34, 2.34], "Si": [2.22, 2.22, 2.22, 2.47, 2.47, 2.48]}, "largest_move_of_a_host_atom_Å": 0.23, "the_cell's_moment_μB": 3, "moment_on_the_guest_μB": 1.44, "highest_filled_orbital": {"eV": 1.82, "percent_on_the_guest": 42}, "lowest_empty_orbital": {"eV": 3.41, "percent_on_the_guest": 10}}, "0": {"nearest_atoms_Å": {"C": [2.13, 2.13, 2.13, 2.33, 2.36, 2.36], "Si": [2.21, 2.22, 2.22, 2.41, 2.46, 2.46]}, "largest_move_of_a_host_atom_Å": 0.23, "the_cell's_moment_μB": 2, "moment_on_the_guest_μB": 1.04, "highest_filled_orbital": {"eV": 2.54, "percent_on_the_guest": 22}, "lowest_empty_orbital": {"eV": 3.7, "percent_on_the_guest": 3}}, "-1": {"nearest_atoms_Å": {"C": [2.15, 2.15, 2.15, 2.36, 2.36, 2.36], "Si": [2.2, 2.2, 2.21, 2.4, 2.41, 2.42]}, "largest_move_of_a_host_atom_Å": 0.21, "the_cell's_moment_μB": 1, "moment_on_the_guest_μB": 0.42, "highest_filled_orbital": {"eV": 2.59, "percent_on_the_guest": 25}, "lowest_empty_orbital": {"eV": 3.75, "percent_on_the_guest": 4}}}}}, "structure": {"host": {"relaxed_in": "r²SCAN", "relaxed_by": "our DFT code", "cell": {"a": 3.078, "c": 10.077}, "sites": [["Si", "2a", 0, 0, 0], ["Si", "2b", "1/3", "2/3", 0.2501], ["C", "2a", 0, 0, 0.1874], ["C", "2b", "1/3", "2/3", 0.4381]], "starting_structure": "a calculated one from the Alexandria database"}, "defect_in_r²SCAN": {"supercell_vectors_Å": [[0.0, 0.0, 10.077], [9.233, 5.331, 0.0], [0.0, 10.662, 0.0]], "the_16_nearest_atoms_from_the_guest_by_charge_Å": {"+4": [["C", -1.55, 0.9, 0.84], ["C", 0.0, -1.79, 0.83], ["C", 1.55, 0.9, 0.84], ["Si", 1.69, 0.98, -1.26], ["Si", 0.0, -1.96, -1.26], ["Si", -1.69, 0.98, -1.27], ["C", 0.0, 1.76, -1.68], ["C", -1.52, -0.88, -1.68], ["C", 1.52, -0.88, -1.68], ["Si", -1.67, -0.96, 1.57], ["Si", 1.67, -0.96, 1.57], ["Si", 0.0, 1.93, 1.57], ["C", 0.0, 3.59, 0.84], ["C", 3.11, -1.8, 0.84], ["C", -3.11, -1.8, 0.83], ["Si", 3.1, -1.79, -1.05]], "+3": [["C", 1.51, 0.87, 0.95], ["C", -1.63, 0.87, 0.93], ["C", -0.06, -1.85, 0.93], ["Si", 1.64, 0.94, -1.17], ["Si", -1.76, 0.96, -1.11], ["Si", -0.05, -2.01, -1.11], ["C", -0.07, 1.74, -1.6], ["C", 1.47, -0.93, -1.6], ["C", -1.58, -0.91, -1.59], ["Si", -0.08, 1.88, 1.65], ["Si", 1.59, -1.01, 1.65], ["Si", -1.69, -0.97, 1.63], ["Si", -0.06, 3.54, -0.96], ["Si", 3.04, -1.82, -0.96], ["C", -0.06, 3.56, 0.93], ["C", 3.05, -1.83, 0.93]], "+2": [["C", 1.57, 0.91, 1.04], ["C", -1.6, 0.91, 1.03], ["C", -0.01, -1.84, 1.03], ["Si", 1.69, 0.98, -1.04], ["Si", -1.72, 0.98, -1.01], ["Si", -0.01, -1.97, -1.01], ["C", -0.01, 1.78, -1.53], ["C", 1.54, -0.9, -1.53], ["C", -1.56, -0.9, -1.52], ["Si", -0.01, 1.87, 1.7], ["Si", 1.61, -0.94, 1.7], ["Si", -1.63, -0.94, 1.69], ["Si", -0.01, 3.57, -0.89], ["Si", 3.08, -1.79, -0.89], ["Si", -3.1, -1.79, -0.88], ["C", -0.01, 3.58, 1.0]], "+1": [["C", -1.63, 0.94, 0.98], ["C", 0.0, -1.88, 0.98], ["C", 1.64, 0.94, 0.98], ["Si", -1.71, 0.99, -1.0], ["Si", 1.71, 0.99, -1.0], ["Si", 0.0, -1.98, -1.0], ["C", -1.54, -0.89, -1.54], ["C", 0.0, 1.79, -1.54], ["C", 1.55, -0.89, -1.54], ["Si", -1.58, -0.92, 1.65], ["Si", 0.01, 1.84, 1.65], ["Si", 1.59, -0.92, 1.65], ["Si", -3.09, -1.78, -0.91], ["Si", 0.0, 3.57, -0.91], ["Si", 3.09, -1.78, -0.91], ["C", -3.09, -1.78, 0.98]], "0": [["C", 1.65, 0.95, 0.98], ["C", -1.64, 0.99, 0.97], ["C", 0.04, -1.91, 0.97], ["Si", 1.7, 0.98, -0.99], ["Si", 0.04, -1.98, -0.99], ["Si", -1.7, 1.02, -0.99], ["C", -1.53, -0.88, -1.55], ["C", 0.0, 1.8, -1.55], ["C", 1.57, -0.9, -1.55], ["Si", -1.54, -0.89, 1.6], ["Si", 0.0, 1.83, 1.62], ["Si", 1.59, -0.92, 1.62], ["Si", -3.07, -1.77, -0.92], ["C", -3.07, -1.77, 0.96], ["Si", 0.0, 3.57, -0.92], ["Si", 3.09, -1.78, -0.92]]}}}, "notes": {"on all the methods": ["Charges from +4 to −2 were calculated, in a supercell of 96 atoms whose images lie 10.1 Å apart. There, at one mean-value k-point, away from Γ, VASP relaxed 106 defect structures with PBEsol, and then, with r²SCAN, the best at each charge that the defect held. A relaxation stops, often at its first step in the second functional, once it is predicted to gain under 4 meV more in the first or 8 meV in the second (16 after its first step), and that gain is counted. One that runs out of steps may have up to 50 meV left. The size correction (after Kumagai and Oba) uses a static permittivity of 9.8 to 10.4 by axis. Of the structures in PBEsol, 72 began from random places, at charges of +4, +3, +2, +1, 0 and −1. Where PBEsol left other forms near the best there, the lowest few were relaxed in r²SCAN too. That stage found no clearly lower state that is counted. Since the first supercell's size can decide between close structures, one more of them, at a charge of −1, was relaxed in r²SCAN in a larger one too. No clearly lower state came of that.", "Only its likeliest places and some random ones were calculated, so a lower one may have been missed.", "A guest that takes a host atom's site, and leaves that atom between the others, can count as this defect too, but the search often misses such forms. The values aren't compared with those of the two as separate defects, which may cost less.", "Only the nearest neighbours are listed, so longer bonds may be left out.", "Every value leaves out spin–orbit coupling, which in r²SCAN hardly changes the host's gap.", "The host was relaxed with its symmetry kept. On a coarser k-mesh that both codes took, VASP's gap with the supercell's PAW files differs from our DFT code's in HSE06 by +0.004 eV (+0.1%), and in DD-RSH-CAM by +0.027 eV (+0.8%).", "DD-RSH-CAM's share of exact exchange comes from the electronic permittivity in r²SCAN, and wasn't made self-consistent. Fitted to the screening in the random-phase approximation on r²SCAN's bands, its inverse range is 1.45 Å⁻¹.", "The search can still miss a lower structure. In 91 settled defects of a random sample, twelve further random starting structures at each charge that they held lowered the least energy at some Fermi level by over 0.1 eV in 11, in r²SCAN's first supercell. The median of those falls was 0.4 eV (17% of the gap), and the largest 1.9 eV. Counting unstable charges too, 27 of 424 states fell by over 0.1 eV. This record's values include no such further random structures.", "To scale any error here, 0.1 eV is 3.2% of this crystal's gap in HSE06. The tests and other runs of ours that the methods' notes cite mostly used earlier builds of the programs."], "on r²SCAN": ["Aligned by the mean electrostatic potential, HSE06's valence-band top lies 0.48 eV below r²SCAN's, and its conduction-band bottom 0.05 eV above r²SCAN's, whose gap is 2.61 eV with the supercell's settings. Unless it is said below, a deep level stays put while those edges move, so its depth changes by that edge's shift.", "With r²SCAN, VASP also relaxed the states that are stable or nearly so in a larger supercell, of 184 atoms whose images lie 13.0 Å apart, and corrected them likewise. That changed their energies by −0.14 eV at +4, −0.04 eV at +3, −0.04 eV at +2, −0.01 eV at +1, +0.10 eV at 0 and −0.04 eV at −1. The results include those changes, while the structures and the relaxation that follows a capture are the first cell's. Any other charge takes the change of the nearest one that was repeated. Counting from the valence-band top, the first cell alone gave (+4/+3) at 0.35 eV; (+3/+2) at 0.85 eV; (+2/+1) at 1.93 eV; (+1/0) at 2.71 eV. A still larger cell might move (+4/+3) and (+1/0) by up to as much again, either way.", "No negative state was found to be stable in the gap (though the crossing (0/−1) lies only 0.01 eV inside the conduction band).", "At a charge of +4, it has 3 C at 1.98 Å and 3 Si at 2.33 Å. At a charge of +3, with one unpaired electron and 80% of the atoms' spin on one Ti, it has 6 C at 1.99 to 2.42 Å and 3 Si at 2.22 to 2.29 Å. At a charge of +2, with two unpaired electrons and 77% of the atoms' spin on one Ti, it has 6 C at 2.09 to 2.36 Å and 6 Si at 2.21 to 2.53 Å. At a charge of +1, with three unpaired electrons and 78% of the atoms' spin on one Ti, it has 6 C at 2.12 to 2.36 Å and 6 Si at 2.22 to 2.47 Å. At a charge of 0, with two unpaired electrons and 78% of the atoms' spin on one Ti, it has 6 C at 2.14 to 2.38 Å and 6 Si at 2.20 to 2.45 Å.", "From its element at 0 K, whatever else that would form, it costs 1.51 eV less.", "Of that relaxation, 0.09 eV is the correction for the cell's size, mostly for the ions' polarisation beyond it. The motion and its forces are only those within the cell. By the forces that set off that motion, the phonons' mean energy is 91 meV, and so the Huang–Rhys factor is 4.2. That makes the band 0.44 eV wide at half its height in the cold, and 0.45 eV at 300 K. The two states' parabolas cross 1.6 eV up, which is the classical barrier to capture without light. Any error in HSE06's gap passes into these energies. Stiff modes rule the phonons' mean energy, so the Huang–Rhys factor is a lower bound. This isn't the light of a transition within Ti's own d or f shells, which wasn't calculated. In our tests of an earlier version of this method in GaN, emission peaks were 0.15 to 0.9 eV too low, or 4 to 26% of its gap.", "Where Ti has a partly filled d or f shell, its levels are less sure, since r²SCAN misplaces such a shell.", "The size correction reaches 3.6 eV in the first supercell, so the energy at a charge of +4 and +3 is less sure. The level (+4/+3) lies inside r²SCAN's own valence band, and would leave the gap if it moved with that edge to HSE06's. HSE06 often makes so wide a gap too narrow, by a few tenths of an eV or, in the widest, by over 2 eV, so levels may lie further from one edge or both than is given, and one just inside the true gap may be missed. The edges' error also passes into the formation energies of charged states, and of those with a shallow or localised carrier.", "The chemical potentials rest on energies at 0 K in r²SCAN, by our DFT code, of the elements, the host and any competing phases, each relaxed within its symmetry and searched for lower magnetic states in small cells. Those phases were picked from lists of known and predicted crystals by earlier calculations and learned potentials' estimates, so one may have been missed. Unmeasured cells that seem to be only the host with a little of the guest weren't counted."], "on HSE06": ["Our DFT code then relaxed the perfect cell and seven of the defect's structures in HSE06, on the same lattice. The perfect cell's atoms hardly moved. The valence-band top and the gap of 3.14 eV are HSE06's by our DFT code for the crystal's own cell, whose atoms were relaxed likewise, but on a k-mesh and with its symmetry kept. That hardly changed the gap.", "At each structure's end our DFT code searched for a lower electronic state, with the net spin free. The atoms were held in that search, so it can miss a state that is lower only once they have moved. For the states that count it found none more than 0.03 eV lower.", "With r²SCAN, VASP also relaxed the states that are stable or nearly so in a larger supercell, of 184 atoms whose images lie 13.0 Å apart, and corrected them likewise. That changed their energies by −0.14 eV at +4, −0.04 eV at +3, −0.04 eV at +2, −0.01 eV at +1, +0.10 eV at 0 and −0.04 eV at −1. HSE06 wasn't run in that cell, and its energies at those charges are given the same changes. A still larger cell might move a level by up to as much again, either way. Any other charge takes the change of the nearest one that was repeated.", "As the Fermi level rises through the gap, the defect's charge goes from +4 to +3, then +2, then +1, then 0. (+4/+3) lies 0.22 eV above the valence-band top and 2.92 eV below the conduction-band bottom. (+3/+2) lies 0.73 eV above the valence-band top and 2.41 eV below the conduction-band bottom. (+2/+1) lies 1.89 eV above the valence-band top and 1.25 eV below the conduction-band bottom. (+1/0) lies 2.82 eV above the valence-band top and 0.32 eV below the conduction-band bottom. No negative state was found to be stable in the gap (though the crossing (0/−1) lies only 0.02 eV inside the conduction band).", "At a charge of +3, with one unpaired electron and 58% of the atoms' spin on one Ti, it has 5 C at 1.97 to 2.35 Å and 3 Si at 2.23 to 2.30 Å. At a charge of +2, with two unpaired electrons and 54% of the atoms' spin on one Ti, it has 6 C at 2.09 to 2.34 Å and 6 Si at 2.22 to 2.53 Å. At a charge of +1, with three unpaired electrons and 48% of the atoms' spin on one Ti, it has 6 C at 2.12 to 2.34 Å and 6 Si at 2.22 to 2.47 Å. At a charge of 0, with two unpaired electrons and 48% of the atoms' spin on one Ti, it has 6 C at 2.13 to 2.36 Å and 6 Si at 2.20 to 2.46 Å.", "The defect's own relaxation in HSE06 gained 0.02 eV at +4, 0.02 eV at +3, 0.02 eV at +2, 0.02 eV at +1, 0.02 eV at 0, 0.02 eV at −1 and 0.02 eV at −2.", "At a charge of +1 the defect can capture a hole from the valence-band top, which frees 1.89 eV. The atoms then move, by 0.7 amu^½ Å in mass-weighted distance, and give 0.33 eV to phonons, so the emission peaks at 1.56 eV. Of that relaxation, 0.09 eV is the correction for the cell's size, mostly for the ions' polarisation beyond it. The motion and its forces are only those within the cell. By the forces that set off that motion, the phonons' mean energy is 92 meV, and so the Huang–Rhys factor is 3.6. That makes the band 0.41 eV wide at half its height in the cold, and 0.42 eV at 300 K. The two states' parabolas cross 1.9 eV up, which is the classical barrier to capture without light. Any error in HSE06's gap passes into these energies. Stiff modes rule the phonons' mean energy, so the Huang–Rhys factor is a lower bound. This isn't the light of a transition within Ti's own d or f shells, which wasn't calculated. This hybrid's light, as it's calculated here, wasn't checked against measurement.", "Where Ti has a partly filled d or f shell, its levels are less sure, since its starting structures and spins come from semilocal functionals, and a hybrid too can misplace such a shell. That near the valence-band top, and at so high a charge, (+4/+3) may not lie in the gap at all, given the error of the correction for the cell's size.", "HSE06 often makes so wide a gap too narrow, by a few tenths of an eV or, in the widest, by over 2 eV, so levels may lie further from one edge or both than is given, and one just inside the true gap may be missed."], "on DD-RSH-CAM": ["Our DFT code then relaxed the perfect cell and seven of the defect's structures in DD-RSH-CAM, on the same lattice. The perfect cell's atoms hardly moved. The valence-band top and the gap of 3.34 eV are DD-RSH-CAM's by our DFT code for the crystal's own cell, whose atoms were relaxed likewise, but on a k-mesh and with its symmetry kept. That hardly changed the gap. DD-RSH-CAM's share of exact exchange falls from 100% at short range to 15% at long range, which is the inverse of the crystal's electronic permittivity, and is half way between at 0.3 Å.", "At each structure's end our DFT code searched for a lower electronic state, with the net spin free. The atoms were held in that search, so it can miss a state that is lower only once they have moved. For the states that count it found none more than 0.03 eV lower.", "With r²SCAN, VASP also relaxed the states that are stable or nearly so in a larger supercell, of 184 atoms whose images lie 13.0 Å apart, and corrected them likewise. That changed their energies by −0.14 eV at +4, −0.04 eV at +3, −0.04 eV at +2, −0.01 eV at +1, +0.10 eV at 0 and −0.04 eV at −1. DD-RSH-CAM wasn't run in that cell, and its energies at those charges are given the same changes. A still larger cell might move a level by up to as much again, either way. Any other charge takes the change of the nearest one that was repeated.", "As the Fermi level rises through the gap, the defect's charge goes from +4 to +3, then +2, then +1, then 0, then −1. (+4/+3) lies 0.32 eV above the valence-band top and 3.02 eV below the conduction-band bottom. (+3/+2) lies 0.85 eV above the valence-band top and 2.49 eV below the conduction-band bottom. (+2/+1) lies 2.08 eV above the valence-band top and 1.26 eV below the conduction-band bottom. (+1/0) lies 2.98 eV above the valence-band top and 0.35 eV below the conduction-band bottom. (0/−1) lies 3.32 eV above the valence-band top and 0.02 eV below the conduction-band bottom.", "That puts (+4/+3) 2.69 eV, (+3/+2) 2.29 eV, (+2/+1) 1.18 eV and (+1/0) 0.32 eV below HSE06's conduction-band bottom.", "At a charge of +3, with one unpaired electron and 61% of the atoms' spin on one Ti, it has 5 C at 1.97 to 2.35 Å and 3 Si at 2.24 to 2.30 Å. At a charge of +2, with two unpaired electrons and 55% of the atoms' spin on one Ti, it has 6 C at 2.09 to 2.33 Å and 6 Si at 2.22 to 2.53 Å. At a charge of +1, with three unpaired electrons and 48% of the atoms' spin on one Ti, it has 6 C at 2.12 to 2.34 Å and 6 Si at 2.22 to 2.48 Å. At a charge of 0, with two unpaired electrons and 52% of the atoms' spin on one Ti, it has 6 C at 2.13 to 2.36 Å and 6 Si at 2.21 to 2.46 Å.", "The defect's own relaxation in DD-RSH-CAM gained 0.02 eV at +4, 0.02 eV at +3, 0.02 eV at +2, 0.02 eV at +1, 0.03 eV at 0, 0.03 eV at −1 and 0.02 eV at −2.", "At a charge of +1 the defect can capture a hole from the valence-band top, which frees 2.08 eV. The atoms then move, by 0.7 amu^½ Å in mass-weighted distance, and give 0.32 eV to phonons, so the emission peaks at 1.75 eV. Of that relaxation, 0.09 eV is the correction for the cell's size, mostly for the ions' polarisation beyond it. The motion and its forces are only those within the cell. By the forces that set off that motion, the phonons' mean energy is 92 meV, and so the Huang–Rhys factor is 3.5. That makes the band 0.41 eV wide at half its height in the cold, and 0.42 eV at 300 K. The two states' parabolas cross 2.4 eV up, which is the classical barrier to capture without light. Any error in DD-RSH-CAM's gap passes into these energies. Stiff modes rule the phonons' mean energy, so the Huang–Rhys factor is a lower bound. This isn't the light of a transition within Ti's own d or f shells, which wasn't calculated. This hybrid's light, as it's calculated here, wasn't checked against measurement.", "Where Ti has a partly filled d or f shell, its levels are less sure, since its starting structures and spins come from semilocal functionals, and a hybrid too can misplace such a shell.", "The level (0/−1) lies so near the conduction-band bottom that the charge −1 may not be stable."]}, "run_times": ["HSE06 single point, with a search for lower states, in our DFT code, 2 runs (96 to 97 atoms): 147 to 533 s each on 8 vCPUs (AMD EPYC, Intel Xeon).", "HSE06 relaxation, with a search for lower states, in our DFT code (96 atoms): 65 s on 8 vCPUs (AMD EPYC).", "HSE06 band edges of the host in our DFT code, 2 runs (8 atoms): 6 to 9 s each on 16 vCPUs (AMD EPYC).", "HSE06 relaxation of the host's own cell in our DFT code (8 atoms): 11 s on 8 vCPUs (AMD EPYC).", "HSE06 relaxation, with a search for lower states, in our DFT code, 7 runs (97 atoms): 19 to 26 s each on one H200.", "DD-RSH-CAM single point, with a search for lower states, in our DFT code, 2 runs (96 to 97 atoms): 237 to 527 s each on 8 vCPUs (AMD EPYC).", "DD-RSH-CAM relaxation, with a search for lower states, in our DFT code (96 atoms): 75 s on 8 vCPUs (AMD EPYC).", "DD-RSH-CAM band edges of the host in our DFT code, 2 runs (8 atoms): 7 to 9 s each on 16 vCPUs (AMD EPYC).", "DD-RSH-CAM relaxation of the host's own cell in our DFT code (8 atoms): 19 s on 8 vCPUs (AMD EPYC).", "DD-RSH-CAM relaxation, with a search for lower states, in our DFT code, 7 runs (97 atoms): 24 to 52 s each on one H200.", "HSE06 single point of a reference in our DFT code (2 atoms): 27 s on 8 vCPUs (AMD EPYC).", "r²SCAN single point, with a search for lower states, in our DFT code, 6 runs (96 to 97 atoms): 39 to 183 s each on 8 vCPUs (AMD EPYC, Intel Xeon).", "r²SCAN single point of a reference in our DFT code (2 atoms): 8 s on 8 vCPUs (AMD EPYC).", "G₀W₀ of the host in our DFT code (8 atoms): 7 s on 16 vCPUs (AMD EPYC).", "G₀W₀ of a doped supercell in our DFT code (97 atoms): 32 s on 16 vCPUs (AMD EPYC)."]}